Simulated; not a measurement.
{"formula": "Sc2HfS5", "space_group": "Cmcm", "property": "Seebeck coefficient against doping and temperature", "of": {"carriers": "holes"}, "method": {"name": "Boltzmann equation at a constant relaxation time, on r²SCAN's bands with spin–orbit coupling", "program": "The DFT code and BoltzTraP2 26.3.1", "known_error": "In our only tests with gaps over 1 eV in r²SCAN, on three oxides and TiCoSb, whose gaps reach 2.2 eV, it fell short of all 14 measured coefficients, typically by a third. Our checks add no k-points between the lines that a note describes, so a value can occasionally be off by several times what they show, above all where many bands cross near an edge, as in a supercell."}, "notes": ["Each mass is that of one parabolic band with as many holes and the same conductivity or Seebeck coefficient.", "The values without an axis are for grains of all orientations side by side.", "While one sign of carrier conducts, the coefficient depends on how the relaxation time changes with energy, and not on its length. The second set of values has scattering in proportion to the density of states, which in doped crystals missed measurements by more, nearly always falling short, and sometimes had the wrong sign.", "The highest power factor is sought among the dopings of 10¹⁷ to 10²¹ per cm³ that give the coefficient the carriers' own sign, and leave the Fermi level within 0.5 eV of the gap.", "Doping only moves the Fermi level in the static crystal's bands, which is crude at 10²¹ per cm³. Phonon drag and polarons are left out, and whether the crystal can be so doped or so heated isn't calculated.", "The remaining notes are on the crystal's structure and ground state.", "The gap in r²SCAN is typically 20 to 30% too narrow, by our tests."], "values": {"net_doping_per_cm3": [1e+18, 1e+19, 1e+20, 1e+21], "seebeck_coefficient_microvolt_per_K": {"300 K": [471, 276, 110, 32], "600 K": [567, 370, 185, 60], "900 K": [625, 427, 236, 85]}, "seebeck_coefficient_with_scattering_by_density_of_states_microvolt_per_K": {"300 K": [418, 226, 70, -7], "600 K": [507, 310, 128, 2], "900 K": [559, 361, 170, 19]}, "seebeck_coefficient_by_axis_microvolt_per_K": {"a": {"300 K": [464, 270, 106, 9], "600 K": [555, 358, 172, 22], "900 K": [605, 408, 215, 54]}, "b": {"300 K": [474, 279, 112, 24], "600 K": [567, 370, 184, 45], "900 K": [621, 423, 231, 73]}, "c": {"300 K": [471, 276, 110, 35], "600 K": [568, 371, 186, 65], "900 K": [627, 430, 239, 89]}}, "conductivity_over_relaxation_time_1e18_per_ohm_m_s": {"300 K": [0.052, 0.51, 4.8, 33], "600 K": [0.047, 0.46, 4.4, 31], "900 K": [0.041, 0.41, 3.9, 28]}, "conductivity_over_relaxation_time_by_axis_1e18_per_ohm_m_s": {"a": {"300 K": [0.011, 0.11, 0.99, 5.1], "600 K": [0.0095, 0.094, 0.87, 4.5], "900 K": [0.0078, 0.078, 0.72, 3.9]}, "b": {"300 K": [0.024, 0.24, 2.3, 15], "600 K": [0.022, 0.22, 2.1, 14], "900 K": [0.019, 0.19, 1.8, 12]}, "c": {"300 K": [0.12, 1.2, 11, 79], "600 K": [0.11, 1.1, 10, 75], "900 K": [0.097, 0.96, 9.3, 69]}}, "undoped_seebeck_coefficient_microvolt_per_K": {"900 K": 506}, "undoped_seebeck_coefficient_with_scattering_by_density_of_states_microvolt_per_K": {"900 K": 849}, "undoped_seebeck_coefficient_by_axis_microvolt_per_K": {"a": {"900 K": -616}, "b": {"900 K": 139}, "c": {"900 K": 933}}, "undoped_conductivity_over_relaxation_time_1e18_per_ohm_m_s": {"900 K": 0.00017}, "undoped_conductivity_over_relaxation_time_by_axis_1e18_per_ohm_m_s": {"a": {"900 K": 9e-05}, "b": {"900 K": 0.0001}, "c": {"900 K": 0.00032}}, "undoped_carriers_of_each_sign_per_cm3": {"900 K": 3100000000000000.0}, "fermi_level_below_the_valence_band_top_eV": {"300 K": [-0.08, -0.01, 0.08, 0.33], "600 K": [-0.21, -0.09, 0.05, 0.31], "900 K": [-0.37, -0.19, 0.0, 0.29]}, "conductivity_mass_in_electron_masses": {"300 K": [0.55, 0.55, 0.59, 0.86], "600 K": [0.6, 0.61, 0.64, 0.91], "900 K": [0.68, 0.69, 0.72, 1.0]}, "seebeck_mass_in_electron_masses": {"300 K": [0.84, 0.84, 0.87, 1.1], "600 K": [0.88, 0.88, 0.9, 1.0], "900 K": [0.92, 0.93, 0.94, 1.0]}, "highest_power_factor_over_relaxation_time_1e10_W_per_m_K2_s": {"300 K": 6.0, "600 K": 16, "900 K": 26}, "doping_at_that_power_factor_per_cm3": {"300 K": 7e+19, "600 K": 2e+20, "900 K": 3e+20}, "seebeck_coefficient_at_that_power_factor_microvolt_per_K": {"300 K": 131, "600 K": 140, "900 K": 152}, "gap_of_these_bands_eV": 1.75}, "structure": {"cell": {"a": 5.012, "b": 12.272, "c": 12.311}, "sites": [["Sc", "8f", 0, 0.1458, 0.0545], ["Hf", "4c", 0, 0.7997, 0.25], ["S", "4c", 0, 0.2482, 0.25], ["S", "8f", 0, 0.0474, 0.6216], ["S", "8f", 0, 0.3186, 0.5742]], "relaxed_in": "r²SCAN", "starting_structure": "a calculated one from the Alexandria database"}, "ground_state": {"method": "r²SCAN", "program": "dft", "energy_above_hull_meV_per_atom": 76, "magnetic_order": "none"}, "notes_on_the_results": {"notes": ["The bands have a gap of 1.75 eV, against a gap of 1.76 eV without spin–orbit coupling.", "The sums count the calculated bands' states within 1.2 eV of the band edges, with BoltzTraP2's limit on the Fermi function's argument (fd._FD_XMAX) set to 60. For the second set, our script finds the mean squared velocity at each energy in bins of 0.005 meV, on up to eight randomly shifted k-meshes.", "BoltzTraP2 interpolated the bands from 900 k-points that symmetry leaves distinct, and misses further points near the edges by about 2 meV. The crystal's lattice planes lie up to 12.3 Å apart, so each k-point near a band edge was put on a line of 16 across the zone, at right angles to those planes. As a check, the sums were repeated with lines of half as many, and with a Fourier series that is smoother from one line to the next, each time with other random shifts. That changes the given tables of Seebeck coefficients and conductivities by 1% or less, with a coefficient's size taken as at least 86 μV/K and at most 500.", "The undoped values hang on the gap, and the coefficient above all on the assumption that electrons and holes have the same relaxation time. At 900 K they hold only for a perfect crystal, since a real one's defects can outnumber so few carriers. At 300 and 600 K so few carriers cross the gap that they aren't given."]}, "run_times": {"this_property": ["r²SCAN+SOC single point with band energies, 3 runs (16 atoms, 24 k-points): from 44 s (bands at 30 k-points) to 3.4 min (bands at 111 k-points) on 16 vCPUs (Intel Xeon), summing to 5.3 min.", "r²SCAN+SOC single point with band energies, 4 runs (16 atoms, 24 k-points, bands at 179 k-points): 1.7 to 6.0 min each on 16 vCPUs (Intel Xeon), summing to 12 min.", "BoltzTraP2, band interpolation and Boltzmann transport, 3 runs (16 atoms, 16 bands): from 11 s (473 irreducible k-points) to 17 s (900 irreducible k-points) on 4 vCPUs (Intel Xeon), summing to 42 s.", "Together these used 4.8 vCPU-hours."]}}